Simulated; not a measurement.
{"formula": "CuWO4", "space_group": "P2_1/c", "property": "effective masses", "method": {"name": "r²SCAN without spin–orbit coupling or phonons, as the bare bands' conductivity masses, averaged over each edge's carriers at 300 K", "program": "The DFT code and BoltzTraP2 26.3.1", "known_error": "We have no test on magnets or on bands as narrow as its holes', whose masses depend strongly on the functional, and whose real carriers often hop as small polarons."}, "notes": ["A carrier's mass is the harmonic mean over directions.", "The distance to the next band is the least at one k-point, among the states within 0.1 eV of the edge.", "The moments are held in their order, which a real crystal may have lost at 300 K. Another order, even of nearly the same energy, can halve or double a heavy mass.", "The remaining notes are on the crystal's structure and ground state.", "r²SCAN can choose the wrong magnetic order, or give one to a crystal that really has none."], "caution": "Some of these results are doubtful; see the notes after them.", "structure": {"cell": {"a": 5.366, "b": 4.636, "c": 5.608, "beta": 109.47}, "sites": [["Cu", "2a", 0, 0, 0], ["W", "2d", 0.5, 0, 0.5], ["O", "4e", 0.1907, 0.2033, 0.4181], ["O", "4e", 0.3547, 0.7081, 0.6809]], "relaxed_in": "r²SCAN", "starting_structure": "a calculated one from the Open Quantum Materials Database"}, "values": {"electron_mass_mₑ": 0.88, "electron_masses_by_direction_mₑ": {"along c": 0.39, "along b": 1.4, "normal to the bc plane": 6.8}, "electron_density_of_states_mass_mₑ": 1.3, "effective_density_of_conduction_states_at_300_K_per_cm3": 3.7e+19, "distance_to_the_next_conduction_band_of_its_spin_eV": 0.0, "hole_mass_mₑ": 6.9, "hole_masses_by_direction_mₑ": {"along [101]": 3.8, "at 2° from [10−1]": 11, "along b": 12}, "hole_density_of_states_mass_mₑ": 11, "effective_density_of_valence_states_at_300_K_per_cm3": 8.7e+20, "distance_to_the_next_valence_band_of_its_spin_eV": 0.0}, "ground_state": {"method": "r²SCAN", "program": "dft", "energy_above_hull_meV_per_atom": 94, "magnetic_order": "antiferromagnetic"}, "notes_on_the_results": {"notes": ["The gap of these bands, 0.93 eV, is well under HSE06's, 2.22, but HSE06 can overstate the gaps of such compounds, so either may be the nearer.", "The magnetic cell is twice as large as the crystal's primitive cell. That folds the bands, so the next band can be the same one, brought from another wavevector.", "The remaining notes are on the crystal's structure and ground state.", "Another structure of this formula, a measured one (COD 2101692) in space group P-1, lies 89 meV per atom below the crystal.", "Without a U, the gap in r²SCAN of a compound with moments on an open d shell can be several times too narrow."]}, "run_times": {"this_property": ["r²SCAN single point with band energies, 6 runs (24 atoms, 144 k-points, spin-polarised): from 24 s (bands at 21 k-points) to 86 s (bands at 280 k-points) on 16 vCPUs (AMD EPYC), summing to 5.4 min.", "BoltzTraP2, band interpolation and Boltzmann transport (24 atoms, 16 bands, 597 irreducible k-points): 38 s on 4 vCPUs (AMD EPYC).", "Together these used 89 vCPU-minutes."]}}